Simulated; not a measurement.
{"formula": "AgAuAl2O4", "space_group": "P-6m2", "property": "electronic permittivity and Born charges", "method": {"name": "HSE06 perturbation theory, with the ions held, on the structure from r²SCAN", "program": "dft", "known_error": "In our tests of HSE06 on 19 crystals without moments, the electronic permittivity was typically 2% from the measured one, and at worst 35% too low."}, "notes": ["The indices and the reflectance, at normal incidence, hold well below the gap and above the vibrations, and the polarisability is by Clausius and Mossotti's relation. A single permittivity is a mean over directions, and the single index and the reflectance follow from the mean electronic permittivity. The principal indices are listed lowest first, and the birefringence is their spread.", "Tensors have x along a and y in the plane of a and b, and a Born tensor is that of the atom at its site's listed position, with a row for each direction of the field. An element's sites are numbered in the structure's order.", "The structure's stability wasn't tested in HSE06.", "The values leave out spin–orbit coupling.", "The remaining notes are on the crystal's structure and ground state.", "r²SCAN puts Cu's and Ag's filled d levels too high, so such a compound's gap is typically 0.8 to 1.5 eV too narrow, and can close."], "caution": "Some of these results are doubtful; see the notes after them.", "values": {"electronic_permittivity": 5.91, "refractive_index": 2.43, "principal_refractive_indices": [2.194, 2.54, 2.54], "birefringence": 0.346, "reflectance_below_the_gap": 0.174, "electronic_polarisability_Å3_per_formula_unit": 13.1, "electronic_permittivity_tensor": [[6.45, 0, 0], [0, 6.45, 0], [0, 0, 4.81]], "born_charges_e": [{"site": "Ag", "mean": 1.2, "tensor": [[0.87, 0, 0], [0, 0.87, 0], [0, 0, 1.86]]}, {"site": "Au", "mean": 1.24, "tensor": [[0.9, 0, 0], [0, 0.9, 0], [0, 0, 1.92]]}, {"site": "Al", "mean": 3.14, "tensor": [[3.14, 0, 0], [0, 3.14, 0], [0, 0, 3.15]]}, {"site": "O1", "mean": -2.17, "tensor": [[-2.01, 0, 0], [0, -2.01, 0], [0, 0, -2.49]]}, {"site": "O2", "mean": -2.19, "tensor": [[-2.01, 0, 0], [0, -2.01, 0], [0, 0, -2.55]]}]}, "structure": {"cell": {"a": 2.89, "c": 12.245}, "sites": [["Ag", "1a", 0, 0, 0], ["Au", "1d", "1/3", "2/3", 0.5], ["Al", "2i", "2/3", "1/3", 0.2501], ["O", "2g", 0, 0, 0.1723], ["O", "2h", "1/3", "2/3", 0.3273]], "relaxed_in": "r²SCAN", "starting_structure": "a calculated one from the Open Quantum Materials Database"}, "ground_state": {"method": "r²SCAN", "program": "dft", "energy_above_hull_meV_per_atom": 11, "magnetic_order": "none"}, "notes_on_the_results": {"notes": ["Where the gap without exact exchange is narrow or closed, as it is here, HSE06's electronic permittivity can be far off."]}, "run_times": {"this_property": ["HSE06 single point (8 atoms, 72 k-points): 8 s on 16 vCPUs (AMD EPYC).", "HSE06 DFPT permittivity and Born charges with their ground state (8 atoms, 72 k-points, 784-point k-mesh for the field's response in a reduced basis, 1,024-point k-mesh for the sum of the electric susceptibility, 16-point k-mesh for the exact exchange in that response): 4.7 min on 32 vCPUs (AMD EPYC).", "Together these used 2.6 vCPU-hours."]}}